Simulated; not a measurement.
{"formula": "YNbO4", "space_group": "P2/c", "property": "large polarons", "method": {"name": "r²SCAN, by Fröhlich's model and Feynman's solution of it, from the band masses, the Born charges and the vibrations at Γ", "program": "dft", "known_error": "In our tests on six simple semiconductors and halides, the electrons' coupling lay within 20% of the value that follows from measurements in five (listed by Devreese, arXiv:cond-mat/0004497) and was half of it in CuCl (whose measured phonon we took from memory), and holes, edges of d or f bands and compounds of Pb, Bi or Po weren't tested."}, "notes": ["Masses are in electron masses, at the polar phonons' energy from each band edge, and α is the Fröhlich coupling. The model leaves out short-range forces, which can trap a carrier whatever its α.", "Here k is in the reciprocal vectors of the cell that is given.", "The remaining notes are on the crystal's structure and ground state.", "In a wide-gap oxide of Ti, V, Nb, Ta, Mo or W, the gap in r²SCAN is typically 0 to 15% below the measured edge of absorption, by our tests."], "caution": "Some of these results are doubtful; see the notes after them.", "structure": {"cell": {"a": 5.106, "b": 5.43, "c": 5.313, "beta": 95.66}, "sites": [["Y", "2e", 0, 0.2408, 0.25], ["Nb", "2f", 0.5, 0.7039, 0.25], ["O", "4g", 0.2533, 0.0792, 0.5948], ["O", "4g", 0.2639, 0.4401, 0.9802]], "relaxed_in": "r²SCAN", "starting_structure": "a calculated one from the Alexandria database"}, "values": {"electron_frohlich_coupling": 3.23, "electron_polaron_binding_meV": 255, "electron_polaron_mass_m_e": 5.1, "hole_frohlich_coupling": 3.2, "hole_polaron_binding_meV": 252, "hole_polaron_mass_m_e": 4.9, "mean_longitudinal_polar_phonon_meV": 75}, "ground_state": {"method": "r²SCAN", "program": "dft", "energy_above_hull_meV_per_atom": 0, "magnetic_order": "none"}, "notes_on_the_results": {"notes": ["ε∞ is 4.55 and ε₀ is 16.6, and 1/ε∞ − 1/ε₀, as a mean over directions, is 0.159. The longitudinal polar modes that screen most lie between 38 and 103 meV.", "Electrons, at a point near k = (0.37, 0.5, 0.31): the conductivity mass is 2.5, and α uses ⟨√m⟩² = 2.2. Summed over the polar modes, α is 3.23, and with a mean phonon of 75 meV the length √(ħ/2mω) is 4.8 Å. The polaron is bound by 255 meV, and its mass is 5.1. So heavy a carrier, with so short a length, may really be a small polaron, which this model doesn't describe.", "Holes, at Γ: the conductivity mass is 2.3, and α uses ⟨√m⟩² = 2.2. Summed over the polar modes, α is 3.20, and with a mean phonon of 75 meV the length √(ħ/2mω) is 4.8 Å. The polaron is bound by 252 meV, and its mass is 4.9. By direction and band, the masses run from about 1.1 to 3.3 or more, so one mass stands for them only roughly. So heavy a carrier, with so short a length, may really be a small polaron, which this model doesn't describe.", "Each band within 0.12 eV of an edge is calculated out to 0.4 Å⁻¹ from it, and interpolated smoothly between the calculated directions. The conductivity mass is from the carriers' mean squared speed in those bands, by Boltzmann's weights. Their kT is set to two fifths of the phonons' energy, so that a parabolic band's current would be carried at that energy.", "For the coupling and the range of masses, a band is taken as a parabola in each direction, which understates α and the polaron's mass where it flattens further out. Where it doesn't reach the phonons' energy, the parabola is fitted where it comes nearest to that, and is rough. In the coupling, a split-off band counts by its Boltzmann factor at 300 K, or is left out if it's over 0.04 eV away and flat in some direction. A polaron's mass is the conductivity mass times the factor that Feynman's whole solution gives for the ellipsoid that best fits its band."]}, "run_times": {"this_property": ["r²SCAN DFPT Γ-point phonons, permittivity and Born charges with their ground state (12 atoms, 72 k-points, further k-points of its own for the field's response): 20 s on 16 vCPUs (AMD EPYC).", "r²SCAN single point with band energies (12 atoms, 72 k-points, bands at 197 k-points): 13 s on 16 vCPUs (AMD EPYC).", "r²SCAN single point with band energies, 3 runs (12 atoms, 72 k-points): from 8 s (bands at 10 k-points) to 15 s (bands at 105 k-points) on 4 vCPUs (AMD EPYC), summing to 34 s.", "Together these used 11 vCPU-minutes."]}}